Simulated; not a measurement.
{"material": "Ta₃Sb on AlN(0001)", "family": "contacts to nitride semiconductors", "design": {"semiconductor": "AlN", "face": "(0001)", "contact": "Ta3Sb"}, "name": "Ta₃Sb on AlN(0001)", "semiconductor": "AlN", "semiconductor_face": "(0001)", "contact": "Ta3Sb", "contact_structure": "relaxed from COD 1538657", "contact_space_group": "Pm-3n", "spin": "none, so any magnetic order is left out", "terminating_element": null, "segregated_element": null, "method": "Periodic cells of alternating semiconductor and contact, each with two interfaces and its own orientation of the contact, which takes the strain. The learned potential PET-MAD chose each cell's endings and arrangement. Our DFT code then relaxed all but the semiconductor's middle in r²SCAN (PAW, 480 eV). A barrier joins r²SCAN's Fermi level to the bulk's HSE06 band edges through the electrostatic potential in that middle, with spin–orbit coupling in the valence edge. It is the named face's, and the interface energy is the mean of that face's and the opposite one's. The interface energy is against the bulk semiconductor and the strained contact, whose strain energy is the learned potential's, at the chemical potentials given, which are in the middle of any range that is left free, and against the pure element for any added atoms. That with no reservoir has each cell at the potentials that favour it least, of those that the two crystals allow. A relaxation has settled once its forces are under 0.12 eV/Å and the next step promises under 0.03 eV, or once they are under 0.35 eV/Å and two steps have gained under 0.03 eV.", "check_against_measurements": {"summary": "This method failed its comparison with measurements on such contacts. Against published electron barriers of 13 contacts on GaN and AlN, it was 1.16 eV off (root mean square), though studies of n-type and p-type layers differ by more than that among themselves. Within one study, the difference between two contacts was 1.00 eV off, which is worse than the 0.42 eV of predicting none. AlGaN₂, BN, most compounds and interface energies are unchecked. That comparison came before the search was made to favour stoichiometric faces, and a rerun of most of its cases was still worse than predicting none. The calculated gaps of GaN and AlN are 3.15 and 5.61 eV, against a measured 3.43 (Liu et al., MRS Proceedings) and 6.02 (Physical Review B 82, 075208, 2010). So these values are this method's, and aren't known to be a real contact's.", "properties": {}}, "notes": ["with one cell, the barrier is that of the arrangement found, and another search could give a different one", "on this polar face the barrier is rough, as the potential's slope in the semiconductor's middle is followed in a straight line to the face", "every interface is clean and at 0 K; the search lets the outer 3 to 4 Å of each crystal mix, which for a reactive metal can take up most or all of the contact, as that may be only 11 Å thick", "the search is short and can miss the lowest arrangement, and the barriers have no image lowering or band bending", "the k-mesh is shifted to leave out the zone's centre, so states at a band's very edge aren't sampled; a negative barrier means that the Fermi level lies in the band, and its size is rough", "VASP supplied the band edges' small steps from the k-mesh to the true extrema, and the spin–orbit shift", "in choosing the cells, any more or less N than a stoichiometric face has was priced at whichever end of the semiconductor's range of chemical potentials favours it least", "the search could add or remove outer atoms, so the element that meets the contact needn't be the one that usually ends this face"], "electron_barrier_eV": 2.48, "hole_barrier_eV": 3.13, "hse06_band_gap_eV": 5.61, "interface_energy_J_per_m2": 2.33, "interface_energy_with_no_reservoir_J_per_m2": 2.33, "values_are": "means over the cells", "cells_without_a_result": 0, "barrier_standard_error_eV": 0.27, "barrier_standard_error_is": "from the 0.27 eV by which such a contact's cells usually scatter", "chemical_potentials_against_the_elements_eV": {"Al": -1.63, "N": -1.63, "Ta": -0.11, "Sb": -0.33}, "cells": [{"contact_face": "(210)", "contact_strains_percent": [5.4, 2.1], "area_angstrom2": 66.8, "formula": "Al72N72Sb12Ta36", "electron_barrier_eV": 2.48, "hole_barrier_eV": 3.13, "interface_energy_J_per_m2": 2.33, "rough_electron_barrier_at_the_opposite_face_eV": 2.23, "k_mesh": [6, 2, 1], "largest_force_eV_per_angstrom": 0.113, "relaxation_settled": true, "thickest_mixed_layer_angstrom": 0.0, "contact_atoms": 48, "contact_atoms_over_3.6_angstrom_from_the_semiconductors": 32, "structure_from_the_learned_potential": {"lattice_angstrom": [[0.0, 5.38, 0.0], [-12.424, 0.0, 0.0], [-3.693, 0.964, 36.593]], "species": ["Ta", "Ta", "Sb", "Ta", "Ta", "Ta", "Sb", "Ta", "Sb", "Ta", "Ta", "Ta", "Ta", "Ta", "N", "N", "N", "N", "N", "N", "N", "N", "Al", "Al", "Al", "Al", "Al", "Al", "Al", "Al", "N", "N", "N", "N", "N", "N", "N", "N", "Al", "Al", "Al", "Al", "Al", "Al", "Al", "Al", "N", "N", "N", "N", "N", "N", "N", "N", "Al", "Al", "Al", "Al", "Al", "Al", "Al", "Al", "N", "N", "N", "N", "N", "N", "N", "N", "Al", "Al", "Al", "Al", "Al", "Al", "Al", "Al", "N", "N", "N", "N", "N", "N", "N", "N", "Al", "Al", "Al", "Al", "Al", "Al", "Al", "Al", "N", "N", "N", "N", "N", "N", "N", "N", "Al", "Al", "Al", "Al", "Al", "Al", "Al", "Al", "N", "N", "N", "N", "N", "N", "N", "N", "Al", "Al", "Al", "Al", "Al", "Al", "Al", "Al", "N", "N", "N", "N", "N", "N", "N", "N", "Al", "Al", "Al", "Al", "Al", "Al", "Al", "Al", "N", "N", "N", "N", "N", "N", "N", "Al", "N", "Al", "Al", "Al", "Al", "Al", "Al", "Al", "Sb", "Ta", "Ta", "Ta", "Sb", "Ta", "Ta", "Ta", "Sb", "Ta", "Ta", "Ta", "Sb", "Ta", "Ta", "Ta", "Sb", "Ta", "Ta", "Ta", "Sb", "Ta", "Ta", "Ta", "Sb", "Ta", "Ta", "Ta", "Sb", "Ta", "Ta", "Ta", "Sb", "Ta"], "cartesian_positions_angstrom": [[-9.41, 2.64, -14.606], [-9.367, 5.288, -14.569], [-3.304, 1.323, -14.617], [-0.323, 1.356, -14.381], [-6.388, 1.261, -14.395], [-2.018, 4.014, -13.878], [-6.961, 3.915, -13.386], [-12.054, 4.222, -12.465], [-10.693, 1.323, -12.524], [-4.451, 2.699, -12.334], [-4.608, 0.082, -12.275], [-1.908, 1.566, -12.113], [-7.839, 0.977, -12.012], [-9.337, 3.722, -11.853], [-0.024, 5.28, -10.41], [-6.178, 0.069, -10.403], [-3.176, 0.055, -10.374], [-7.841, 2.643, -10.35], [-9.203, 5.323, -10.25], [-1.558, 2.566, -10.274], [-4.687, 2.763, -10.234], [-10.821, 2.762, -10.151], [-1.612, 4.429, -9.812], [-12.389, 1.752, -9.702], [-6.214, 1.835, -9.689], [-7.647, 4.444, -9.647], [-4.664, 4.526, -9.624], [-10.9, 4.523, -9.597], [-3.166, 1.796, -9.613], [-9.338, 1.755, -9.582], [-1.571, 4.479, -7.875], [-12.418, 1.775, -7.819], [-6.221, 1.797, -7.808], [-7.729, 4.465, -7.785], [-4.666, 4.501, -7.773], [-10.869, 4.508, -7.746], [-3.124, 1.796, -7.764], [-9.306, 1.775, -7.739], [-1.55, 2.695, -7.203], [-0.027, 5.375, -7.177], [-10.878, 2.686, -7.172], [-3.094, 5.376, -7.17], [-4.67, 2.697, -7.157], [-7.757, 2.681, -7.142], [-9.302, 5.365, -7.142], [-6.207, 0.014, -7.145], [-9.31, -0.008, -5.27], [-10.875, 2.685, -5.288], [-6.211, 5.386, -5.275], [-7.761, 2.69, -5.272], [-3.102, 5.376, -5.289], [-4.665, 2.692, -5.282], [-0.012, -0.003, -5.292], [-1.551, 2.693, -5.307], [-10.876, 4.48, -4.675], [-0.005, 1.792, -4.675], [-7.761, 4.482, -4.658], [-9.321, 1.791, -4.669], [-4.656, 4.485, -4.667], [-6.211, 1.796, -4.658], [-1.554, 4.479, -4.668], [-3.102, 1.795, -4.679], [-10.871, 4.483, -2.781], [0.0, 1.793, -2.781], [-7.765, 4.483, -2.781], [-9.318, 1.793, -2.781], [-4.659, 4.483, -2.781], [-6.212, 1.793, -2.781], [-1.553, 4.483, -2.781], [-3.106, 1.793, -2.781], [-9.318, 0.0, -2.193], [-10.871, 2.69, -2.193], [-6.212, 5.38, -2.193], [-7.765, 2.69, -2.193], [-3.106, 5.38, -2.193], [-4.659, 2.69, -2.193], [0.0, 0.0, -2.193], [-1.553, 2.69, -2.193], [-9.318, 0.0, -0.294], [-10.871, 2.69, -0.294], [-6.212, 5.38, -0.294], [-7.765, 2.69, -0.294], [-3.106, 5.38, -0.294], [-4.659, 2.69, -0.294], [0.0, 0.0, -0.294], [-1.553, 2.69, -0.294], [-10.871, 4.483, 0.294], [0.0, 1.793, 0.294], [-7.765, 4.483, 0.294], [-9.318, 1.793, 0.294], [-4.659, 4.483, 0.294], [-6.212, 1.793, 0.294], [-1.553, 4.483, 0.294], [-3.106, 1.793, 0.294], [-10.871, 4.483, 2.193], [0.0, 1.793, 2.193], [-7.765, 4.483, 2.193], [-9.318, 1.793, 2.193], [-4.659, 4.483, 2.193], [-6.212, 1.793, 2.193], [-1.553, 4.483, 2.193], [-3.106, 1.793, 2.193], [-9.318, 0.0, 2.781], [-10.871, 2.69, 2.781], [-6.212, 5.38, 2.781], [-7.765, 2.69, 2.781], [-3.106, 5.38, 2.781], [-4.659, 2.69, 2.781], [0.0, 0.0, 2.781], [-1.553, 2.69, 2.781], [-9.317, -0.006, 4.697], [-10.876, 2.698, 4.692], [-6.194, 5.384, 4.687], [-7.746, 2.69, 4.666], [-3.116, 5.384, 4.697], [-4.653, 2.694, 4.706], [-0.006, -0.01, 4.709], [-1.574, 2.687, 4.687], [-10.869, 4.486, 5.268], [-0.02, 1.802, 5.229], [-7.736, 4.478, 5.239], [-9.297, 1.808, 5.213], [-4.656, 4.481, 5.297], [-6.204, 1.793, 5.274], [-1.583, 4.474, 5.261], [-3.118, 1.785, 5.297], [-9.28, 1.828, 7.091], [-7.716, 4.487, 7.126], [-0.03, 1.809, 7.123], [-6.215, 1.794, 7.187], [-1.6, 4.469, 7.176], [-10.866, 4.489, 7.259], [-4.65, 4.471, 7.242], [-3.119, 1.771, 7.247], [-9.221, 0.055, 7.629], [-10.859, 2.614, 7.644], [-0.075, 0.03, 7.652], [-7.752, 2.723, 7.754], [-4.685, 2.671, 7.801], [-6.206, 0.013, 7.786], [-1.564, 2.69, 7.775], [-3.116, 5.362, 7.836], [-9.25, 0.084, 9.502], [-0.031, 0.023, 9.546], [-10.85, 2.637, 9.555], [-7.789, 2.767, 9.663], [-6.206, 0.028, 9.698], [-4.712, 2.647, 9.749], [-1.531, 2.684, 9.703], [-10.836, 4.497, 9.592], [-3.093, 5.347, 9.856], [-12.375, 1.771, 10.249], [-4.732, 4.435, 10.323], [-9.291, 1.815, 10.304], [-7.782, 4.579, 10.326], [-3.123, 1.818, 10.328], [-1.438, 4.473, 10.358], [-6.328, 1.801, 10.404], [-10.467, 4.839, 12.177], [-3.158, 5.19, 12.452], [-4.667, 2.476, 12.76], [-10.995, 2.155, 12.931], [-1.659, 2.355, 12.899], [-8.006, 3.507, 13.038], [-8.068, 0.832, 13.064], [-0.671, 5.009, 13.501], [-5.581, 5.034, 13.97], [-10.612, 4.96, 14.874], [-6.176, 2.32, 15.09], [-3.134, 3.677, 15.148], [-9.296, 2.264, 15.304], [-3.082, 0.988, 15.163], [-12.342, 2.268, 15.213], [-8.028, 4.95, 15.736], [-0.691, 4.972, 16.394], [-5.596, 4.99, 16.93], [-1.346, 2.282, 17.496], [-10.603, 3.619, 17.543], [-4.358, 2.305, 17.48], [-10.604, 0.917, 17.541], [-7.368, 2.283, 17.529], [-3.153, 4.988, 18.083], [-8.094, 4.972, 18.648], [-0.727, 4.957, 19.284], [-8.857, 2.28, 19.775], [-5.614, 3.657, 19.797], [-11.882, 2.259, 19.773], [-5.622, 0.95, 19.806], [-2.568, 2.293, 19.869], [-10.627, 4.958, 20.336], [-3.209, 4.995, 21.066], [-8.203, 5.016, 21.547]]}, "structure_relaxed_in_r2scan": {"lattice_angstrom": [[0.0, 5.38, 0.0], [-12.424, 0.0, 0.0], [-3.845, 0.753, 36.713]], "species": ["Ta", "Ta", "Sb", "Ta", "Ta", "Ta", "Sb", "Ta", "Sb", "Ta", "Ta", "Ta", "Ta", "Ta", "N", "N", "N", "N", "N", "N", "N", "N", "Al", "Al", "Al", "Al", "Al", "Al", "Al", "Al", "N", "N", "N", "N", "N", "N", "N", "N", "Al", "Al", "Al", "Al", "Al", "Al", "Al", "Al", "N", "N", "N", "N", "N", "N", "N", "N", "Al", "Al", "Al", "Al", "Al", "Al", "Al", "Al", "N", "N", "N", "N", "N", "N", "N", "N", "Al", "Al", "Al", "Al", "Al", "Al", "Al", "Al", "N", "N", "N", "N", "N", "N", "N", "N", "Al", "Al", "Al", "Al", "Al", "Al", "Al", "Al", "N", "N", "N", "N", "N", "N", "N", "N", "Al", "Al", "Al", "Al", "Al", "Al", "Al", "Al", "N", "N", "N", "N", "N", "N", "N", "N", "Al", "Al", "Al", "Al", "Al", "Al", "Al", "Al", "N", "N", "N", "N", "N", "N", "N", "N", "Al", "Al", "Al", "Al", "Al", "Al", "Al", "Al", "N", "N", "N", "N", "N", "N", "N", "Al", "N", "Al", "Al", "Al", "Al", "Al", "Al", "Al", "Sb", "Ta", "Ta", "Ta", "Sb", "Ta", "Ta", "Ta", "Sb", "Ta", "Ta", "Ta", "Sb", "Ta", "Ta", "Ta", "Sb", "Ta", "Ta", "Ta", "Sb", "Ta", "Ta", "Ta", "Sb", "Ta", "Ta", "Ta", "Sb", "Ta", "Ta", "Ta", "Sb", "Ta"], "cartesian_positions_angstrom": [[-9.276, 2.767, -14.64], [-9.281, 5.426, -14.589], [-3.124, 1.51, -14.722], [-0.126, 1.424, -14.515], [-6.192, 1.413, -14.312], [-1.814, 4.194, -13.955], [-6.819, 4.119, -13.447], [-11.85, 4.324, -12.626], [-10.622, 1.498, -12.562], [-4.368, 2.741, -12.375], [-3.764, 0.078, -12.298], [-1.689, 1.92, -12.243], [-7.812, 0.986, -11.97], [-9.221, 3.829, -11.827], [0.015, 5.315, -10.365], [-6.294, 0.093, -10.243], [-3.178, -0.028, -10.296], [-7.835, 2.675, -10.302], [-9.217, 5.338, -10.19], [-1.509, 2.592, -10.271], [-4.702, 2.736, -10.286], [-10.794, 2.75, -10.075], [-1.551, 4.442, -9.808], [-12.352, 1.747, -9.703], [-6.225, 1.839, -9.663], [-7.689, 4.46, -9.57], [-4.761, 4.52, -9.684], [-10.893, 4.519, -9.606], [-3.144, 1.793, -9.703], [-9.32, 1.764, -9.569], [-1.561, 4.474, -7.843], [-12.419, 1.774, -7.786], [-6.217, 1.816, -7.757], [-7.751, 4.462, -7.701], [-4.678, 4.494, -7.782], [-10.873, 4.512, -7.717], [-3.122, 1.796, -7.801], [-9.293, 1.772, -7.698], [-1.552, 2.688, -7.223], [-0.028, 5.376, -7.178], [-10.875, 2.689, -7.189], [-3.101, 5.375, -7.217], [-4.658, 2.702, -7.178], [-7.755, 2.68, -7.116], [-9.314, 5.366, -7.125], [-6.205, 0.018, -7.157], [-9.316, -0.006, -5.242], [-10.876, 2.686, -5.278], [-6.207, 5.386, -5.262], [-7.76, 2.686, -5.238], [-3.105, 5.379, -5.3], [-4.653, 2.695, -5.277], [-0.013, -0.003, -5.274], [-1.556, 2.693, -5.303], [-10.88, 4.478, -4.682], [-0.008, 1.793, -4.69], [-7.76, 4.484, -4.668], [-9.324, 1.793, -4.674], [-4.652, 4.487, -4.683], [-6.203, 1.797, -4.67], [-1.559, 4.48, -4.687], [-3.1, 1.792, -4.693], [-10.871, 4.483, -2.781], [0.0, 1.793, -2.781], [-7.765, 4.483, -2.781], [-9.318, 1.793, -2.781], [-4.659, 4.483, -2.781], [-6.212, 1.793, -2.781], [-1.553, 4.483, -2.781], [-3.106, 1.793, -2.781], [-9.318, 0.0, -2.193], [-10.871, 2.69, -2.193], [-6.212, 5.38, -2.193], [-7.765, 2.69, -2.193], [-3.106, 5.38, -2.193], [-4.659, 2.69, -2.193], [0.0, 0.0, -2.193], [-1.553, 2.69, -2.193], [-9.318, 0.0, -0.294], [-10.871, 2.69, -0.294], [-6.212, 5.38, -0.294], [-7.765, 2.69, -0.294], [-3.106, 5.38, -0.294], [-4.659, 2.69, -0.294], [0.0, 0.0, -0.294], [-1.553, 2.69, -0.294], [-10.871, 4.483, 0.294], [0.0, 1.793, 0.294], [-7.765, 4.483, 0.294], [-9.318, 1.793, 0.294], [-4.659, 4.483, 0.294], [-6.212, 1.793, 0.294], [-1.553, 4.483, 0.294], [-3.106, 1.793, 0.294], [-10.871, 4.483, 2.193], [0.0, 1.793, 2.193], [-7.765, 4.483, 2.193], [-9.318, 1.793, 2.193], [-4.659, 4.483, 2.193], [-6.212, 1.793, 2.193], [-1.553, 4.483, 2.193], [-3.106, 1.793, 2.193], [-9.318, 0.0, 2.781], [-10.871, 2.69, 2.781], [-6.212, 5.38, 2.781], [-7.765, 2.69, 2.781], [-3.106, 5.38, 2.781], [-4.659, 2.69, 2.781], [0.0, 0.0, 2.781], [-1.553, 2.69, 2.781], [-9.315, -0.004, 4.677], [-10.876, 2.695, 4.677], [-6.197, 5.382, 4.677], [-7.751, 2.692, 4.659], [-3.11, 5.383, 4.688], [-4.653, 2.692, 4.698], [-0.01, -0.006, 4.687], [-1.57, 2.691, 4.68], [-10.872, 4.49, 5.266], [-0.018, 1.799, 5.247], [-7.742, 4.48, 5.254], [-9.301, 1.804, 5.229], [-4.654, 4.485, 5.302], [-6.209, 1.791, 5.28], [-1.575, 4.477, 5.283], [-3.111, 1.785, 5.307], [-9.29, 1.818, 7.098], [-7.728, 4.484, 7.134], [-0.024, 1.805, 7.129], [-6.22, 1.791, 7.175], [-1.587, 4.472, 7.192], [-10.87, 4.499, 7.188], [-4.648, 4.481, 7.219], [-3.111, 1.772, 7.232], [-9.252, 0.04, 7.668], [-10.86, 2.648, 7.665], [-0.048, 0.025, 7.705], [-7.76, 2.712, 7.777], [-4.682, 2.676, 7.794], [-6.208, 0.009, 7.805], [-1.556, 2.684, 7.814], [-3.113, 5.364, 7.863], [-9.257, 0.061, 9.525], [-0.014, 0.022, 9.587], [-10.842, 2.663, 9.534], [-7.78, 2.739, 9.675], [-6.21, 0.012, 9.699], [-4.713, 2.66, 9.683], [-1.533, 2.67, 9.724], [-10.83, 4.494, 9.771], [-3.094, 5.348, 9.853], [-12.34, 1.789, 10.312], [-4.743, 4.416, 10.356], [-9.306, 1.806, 10.296], [-7.776, 4.551, 10.348], [-3.154, 1.829, 10.342], [-1.451, 4.462, 10.358], [-6.283, 1.79, 10.403], [-10.538, 4.744, 12.286], [-3.196, 5.18, 12.44], [-4.602, 2.439, 12.837], [-10.973, 2.052, 12.994], [-1.561, 2.18, 12.979], [-8.015, 3.45, 13.12], [-8.089, 0.759, 13.109], [-0.724, 4.862, 13.613], [-5.557, 4.95, 14.092], [-10.616, 4.865, 14.963], [-6.208, 2.229, 15.132], [-3.076, 3.567, 15.198], [-9.29, 2.159, 15.394], [-3.01, 0.88, 15.234], [-12.334, 2.126, 15.31], [-8.047, 4.844, 15.817], [-0.667, 4.828, 16.493], [-5.608, 4.889, 17.02], [-1.311, 2.153, 17.575], [-10.603, 3.513, 17.64], [-4.345, 2.206, 17.504], [-10.608, 0.811, 17.628], [-7.368, 2.194, 17.595], [-3.13, 4.892, 18.104], [-8.106, 4.875, 18.724], [-0.707, 4.846, 19.38], [-8.87, 2.173, 19.886], [-5.601, 3.575, 19.807], [-11.876, 2.142, 19.885], [-5.614, 0.876, 19.817], [-2.54, 2.188, 19.896], [-10.624, 4.833, 20.415], [-3.198, 4.87, 21.056], [-8.182, 4.937, 21.61]]}}], "run_times": ["structure search with the learned potential PET-MAD (192 atoms): 629 s on 16 vCPUs (Intel Xeon).", "r²SCAN relaxation in our DFT code (192 atoms): 1,402 s on 16 vCPUs (Intel Xeon).", "r²SCAN single point in our DFT code (192 atoms): 898 s on 16 vCPUs (Intel Xeon)."]}